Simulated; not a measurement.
{"formula": "MgMnCu4Ga2", "space_group": "P4/mmm", "property": "magnetic moments under pressure", "method": {"name": "r²SCAN, from cells of slightly less and more volume with the shape and atoms relaxed, at 0 K", "program": "dft", "known_error": "In our tests of r²SCAN on three strongly magnetic metals, the net moment's fall with pressure was within 12% of the measured one in two of them, but three times too small in YFe₂, and in 29 crystals whose d ln m/d ln V was 1 or more, another meta-GGA found no magnetic order in half, and typically differed by a factor of two in the rest."}, "notes": ["The remaining notes are on the crystal's structure and ground state.", "r²SCAN can give a metal moments that are too large, or that the real one lacks, and can choose the wrong order."], "structure": {"cell": {"a": 4.261, "c": 5.894}, "sites": [["Mg", "1a", 0, 0, 0], ["Mn", "1d", 0.5, 0.5, 0.5], ["Cu", "4i", 0, 0.5, 0.2595], ["Ga", "1b", 0, 0, 0.5], ["Ga", "1c", 0.5, 0.5, 0]], "relaxed_in": "r²SCAN", "starting_structure": "a calculated one from the Open Quantum Materials Database"}, "values": {"log_moment_slope_with_log_volume": 0.37, "hydrostatic_bulk_modulus_GPa": 113}, "ground_state": {"method": "r²SCAN", "program": "dft", "energy_above_hull_meV_per_atom": 56, "magnetic_order": "ferromagnetic"}, "notes_on_the_results": {"notes": ["With 2% less and more volume (steps of 0.02 in ln V), and the shape and atoms relaxed, in the same magnetic order, the pressure changes by +2.36 and −2.15 GPa, which is a bulk modulus of 113 GPa. Each 1% of volume changes a by 0.33% and c by 0.34%.", "The integral of the spin density's size, which is 0.57 μB per atom, changes by −0.76% when squeezed and by +0.72% when stretched, so d ln m/d ln V is 0.37. The net moment changes by −0.034 and +0.030 μB per formula unit."]}, "run_times": {"this_property": ["r²SCAN relaxation in a fixed cell, 5 runs (8 atoms, 768 k-points, spin-polarised): from 9 s (2 steps) to 25 s (3 steps) on 16 vCPUs, summing to 87 s."]}}